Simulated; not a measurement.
{"formula": "Cr2AsTe6", "space_group": "P-31m", "property": "magnetic ground state among collinear orders", "method": {"name": "r²SCAN+rVV10", "program": "dft", "known_error": "On metals of V to Ni other than oxides and halides in our tests, it told rightly whether a magnet has a net moment or is an antiferromagnet in 82 of 96, made strong magnets' net moments 14% too large on average, and gave moments to 13 of 22 that have no magnetic order. Its competing phases and elements may have used any of our builds. Put on one zero, their energies agreed within 0.13 meV per atom in nine of ten, but about one magnetic run in fifty ended in another state."}, "notes": ["The moments are spins alone, and a site's is that within a sphere whose radius is about 0.4 of its atom's shortest bond.", "The values with spin–orbit coupling rest on a further run, with no atom moved and the spins started along c. All the others leave it out.", "Plain r²SCAN's moments in the antiferromagnetic metals that we tested were about right where the measured ones are large, but 1 to 2 μB too high where those are about 2 μB or less. Plain r²SCAN also gives moments, small or large, to many metals that have no magnetic order."], "caution": "Some of these results are doubtful; see the notes after them.", "values": {"magnetic_order": "antiferromagnetic", "kind_of_order_is_decided_in_this_method": true, "net_moment_μB_per_formula_unit": 0.0, "site_moments_μB": {"Cr": [3.08, -3.08], "As": [0.13, -0.13], "Te": [0.16, -0.16]}, "with_spin_orbit": {"sizes_of_spin_moments_μB": {"Cr": 3.08, "Te": 0.15}}, "without_it_on_the_same_k_points": {"sizes_of_spin_moments_μB": {"Cr": 3.07, "Te": 0.16}}, "list_of_orders": [{"order": "the ground state's order (spins opposed in none of the Cr–Cr pairs at 4.00 Å and all at 5.74 Å)", "energy_meV_per_magnetic_atom": -32}, {"order": "parallel spins", "energy_meV_per_magnetic_atom": 0}, {"order": "spins opposed in 2/3 of the Cr–Cr pairs at 4.00 Å and none at 5.74 Å", "energy_meV_per_magnetic_atom": 89}, {"order": "spins opposed in 1/3 of the Cr–Cr pairs at 4.00 Å and none at 5.74 Å", "energy_meV_per_magnetic_atom": 94}, {"order": "spins opposed in all of the Cr–Cr pairs at 4.00 Å and all at 5.74 Å", "energy_meV_per_magnetic_atom": 161}]}, "structure": {"cell": {"a": 7.015, "c": 5.568}, "sites": [["Cr", "2c", "1/3", "2/3", 0], ["As", "1a", 0, 0, 0], ["Te", "6k", 0.3522, 0, 0.2651]], "relaxed_in": "r²SCAN+rVV10", "starting_structure": "a calculated one from the Alexandria database"}, "ground_state": {"method": "r²SCAN+rVV10", "program": "dft", "energy_above_hull_meV_per_atom": 32}, "notes_on_the_results": {"notes": ["By their coarse meshes of k-points, the list's energies can be several meV off.", "Spins are parallel out to 4.05 Å, and opposed in all of the Cr–Cr pairs at 5.57 Å and in all at 6.88 Å. The spins form alternating (001) layers, 5.6 Å apart.", "This is the lowest state found from nine collinear starts. The list's distances and energies, per Cr, are from rougher runs with fewer k-points, on the structure relaxed from parallel spins. With the two compared states relaxed and with the full k-points, this state lies 55 meV per Cr below parallel spins. The list leaves out further states, from +96 up."]}}